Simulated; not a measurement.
{"formula": "TlBiSeCl2", "space_group": "Cmcm", "property": "band gap", "method": {"name": "HSE06, without phonons or spin–orbit coupling, but for the values that name the coupling", "program": "dft", "known_error": "In our tests on ten halides of Tl or Pb, HSE06 without spin–orbit coupling missed the measured gap by 0.3 eV on average, either way."}, "notes": ["The change that spin–orbit coupling makes to the gap is from HSE06 made self-consistent with it.", "In our tests on five halides of Tl or Pb, HSE06's gap with the coupling was 0.4 to 1.0 eV narrower than the measured one.", "Coordinates of k are in the reciprocal axes of the conventional cell."], "caution": "Some of these results are doubtful; see the notes after them.", "values": {"band_gap_eV": 0.99, "gap_type": "direct", "valence_top_at": "zone-boundary point k = (0, 1, 0)", "conduction_bottom_at": "zone-boundary point k = (0, 1, 0)", "least_direct_gap_eV": 0.99, "band_gap_with_spin_orbit_eV": 0.0}, "structure": {"cell": {"a": 4.126, "b": 17.862, "c": 8.267}, "sites": [["Tl", "4c", 0, 0.2934, 0.25], ["Bi", "4a", 0, 0, 0], ["Se", "4c", 0, 0.489, 0.25], ["Cl", "8f", 0, 0.1507, 0.0153]], "relaxed_in": "r²SCAN+rVV10", "starting_structure": "a calculated one from the Alexandria database"}, "ground_state": {"method": "r²SCAN+rVV10", "program": "dft", "energy_above_hull_meV_per_atom": 75, "band_gap_eV": 0.84, "band_gap_with_spin_orbit_eV": 0.0, "magnetic_order": "none"}, "notes_on_the_results": {"notes": ["With the coupling, any gap is under 0.05 eV."]}, "run_times": {"this_property": ["HSE06 single point with band energies, 3 runs (10 atoms): from 14 s (36 k-points, bands at 3 k-points) to 26 s (20 k-points, bands at 4 k-points) on 16 vCPUs (Intel Xeon), summing to 65 s.", "HSE06+SOC single point (10 atoms, 36 k-points): 3.0 min on 16 vCPUs (Intel Xeon).", "Together these used 66 vCPU-minutes."]}}